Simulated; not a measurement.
{"formula": "Ca2PdP", "space_group": "P2_1/m", "property": "orbital make-up of the electronic states", "method": {"name": "r²SCAN, with Löwdin's projections of the states", "program": "our DFT code", "known_error": "In our tests on 61 crystals, our DFT code and VASP agreed within 0.05 eV on a centre and 1 point on a share nine times in ten, but another choice of orbitals often changes a share by 10 to 60% of itself, and typically moves a centre by 0.1 eV, or by 0.3 for an early metal's d and 0.7 for a metal's p."}, "notes": ["Our DFT code projects the states on free atoms' orbitals, made orthogonal by Löwdin's method, and our own script averages over energy, so counts and shares are approximate.", "A shell's centre is the mean energy of the middle 80% of its filled states, over all its element's atoms, and its marks are the means around their 10% and 90% points. Its count includes its share of the bonds, so a formally empty shell has one too.", "Energies are from the Fermi level, and states are counted down to −12 eV, or −17 for P 3p. A shell may have gaps between its marks, so its centre is a mean and needn't be a level. Weight in a distant band can pull a mark far out, and the centre too.", "Densities of states are of both spins, and are converged to about 5%, except beside narrow peaks and in dips. Those at the Fermi level are averaged over about 0.1 eV, so beside a steep edge they take in its tail.", "The rest of the states lies in shells that aren't named, such as most elements' outer s, or in no orbital, as between the atoms. Most metals' empty p shells aren't projected on, so their neighbours' counts and shares take in part of that weight.", "The empty d shell of Ca is projected on for the shares, and not for the counts.", "The d shell of Ca is wide enough to take in part of the neighbours' states, so its weight at the Fermi level can be too high."], "structure": {"cell": {"a": 5.613, "b": 4.326, "c": 7.962, "beta": 108.41}, "sites": [["Ca", "2e", 0.2083, 0.25, 0.4215], ["Ca", "2e", 0.7111, 0.25, 0.9345], ["Pd", "2e", 0.1707, 0.25, 0.7765], ["P", "2e", 0.6561, 0.25, 0.2917]], "relaxed_in": "r²SCAN", "starting_structure": "a calculated one from the Alexandria database"}, "values": {"filled_shells": {"Pd 4d": {"electrons_per_atom": 9.6, "centre_eV": -3.05, "lower_mark_eV": -4.2, "upper_mark_eV": -1.7}, "P 3p": {"electrons_per_atom": 4.6, "centre_eV": -2.87, "lower_mark_eV": -4.6, "upper_mark_eV": -0.8}}, "states_at_the_fermi_level_per_eV_per_atom": 0.59, "mean_states_per_eV_per_atom_in_ranges_from_the_fermi_level": {"−1.5 to 0 eV": 0.54, "−0.3 to 0 eV": 0.61, "0 to 0.3 eV": 0.43, "0 to 1.5 eV": 0.38}, "shares_at_the_fermi_level_percent": {"Ca 3d": 33, "P 3p": 24, "Pd 4d": 9, "the rest": 34}, "states_at_the_fermi_level_per_eV_per_atom_of_its_element": {"Ca 3d": 0.39, "Pd 4d": 0.22, "P 3p": 0.56}}, "ground_state": {"method": "r²SCAN", "program": "our DFT code", "energy_above_hull_meV_per_atom": 120, "magnetic_order": "none"}, "notes_on_the_results": {"notes": ["Within 1.5 eV of the Fermi level the density of states, per eV and atom and averaged over about 0.1 eV, is highest (1.06) at −1.35 eV. It stays above half of that from −1.58 to −1.12 eV, which reaches beyond those 1.5 eV. Within 1.5 eV of the Fermi level it is lowest (0.15) at +0.85 eV."]}, "run_times": {"this_property": ["Our DFT code, r²SCAN single point with density of states, 2 runs (8 atoms, 280 k-points, 1,755-point k-mesh for the density of states): 17 to 36 s each on 16 vCPUs.", "Of these, the runs added for the analysis of the shells (methods run: r²SCAN) used 9.6 vCPU-minutes.", "Of these, the runs added for the analysis of the Fermi level (methods run: r²SCAN) used 4.5 vCPU-minutes.", "A calculation may also rest on runs that weren't added for it."]}}